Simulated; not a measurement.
{"formula": "Ba3Sr7Ca2", "space_group": "Cmmm", "property": "magnetic ground state among collinear orders", "method": {"name": "r²SCAN", "program": "dft", "known_error": "On metals with no moment on V to Ni or in an f shell in our tests, it told rightly whether a magnet has a net moment or is an antiferromagnet in 4 of 7, gave moments to 7 of 18 that have no magnetic order, and made weak magnets' moments several times too large. Its competing phases and elements may have used any of our builds. Put on one zero, their energies agreed within 0.13 meV per atom in nine of ten, but about one magnetic run in fifty ended in another state."}, "notes": ["The moments are spins alone, and a site's is that within a sphere whose radius is about 0.4 of its atom's shortest bond.", "A label such as Ba1 counts that element's sites, in the structure's order.", "The polarisation is averaged over about 0.1 eV."], "caution": "Some of these results are doubtful; see the notes after them.", "values": {"magnetic_order": "ferromagnetic", "kind_of_order_is_decided_in_this_method": false, "net_moment_μB_per_formula_unit": 1.3, "magnetisation_T": 0.022, "site_moments_μB": {"Ba1": 0.05, "Ba2": 0.09, "Sr1": 0.16, "Sr2": 0.06}, "spin_polarisation_at_fermi_level_percent": 15, "list_of_orders": [{"order": "parallel spins", "energy_meV_per_magnetic_atom": 0}, {"order": "no moments", "energy_meV_per_magnetic_atom": 150}]}, "structure": {"cell": {"a": 7.014, "b": 45.491, "c": 4.34}, "sites": [["Ba", "2a", 0, 0, 0], ["Ba", "4i", 0, 0.1809, 0], ["Sr", "2c", 0.5, 0, 0.5], ["Sr", "4i", 0, 0.4269, 0], ["Sr", "4j", 0, 0.0915, 0.5], ["Sr", "4j", 0, 0.27, 0.5], ["Ca", "4j", 0, 0.3541, 0.5]], "relaxed_in": "r²SCAN", "starting_structure": "a calculated one from the Alexandria database"}, "ground_state": {"method": "r²SCAN", "program": "dft", "energy_above_hull_meV_per_atom": 60}, "notes_on_the_results": {"notes": ["By their coarse meshes of k-points, the list's energies can be several meV off.", "The magnetic order is undecided, since a rougher run with opposed spins, which are slight within the atomic spheres, ended near or below parallel spins and wasn't followed up. The values are for the lowest of the other states. DFT often gives a metal weak moments that the real one lacks, so this one's may not be real.", "No state is clearly lower than this one, of those found from seven collinear starts. The list's distances and energies, per magnetic atom, are from rougher runs with fewer k-points, on the structure relaxed from parallel spins. With the two compared states relaxed and with the full k-points, the best other state lies 148 meV per magnetic atom higher. Most of the moment lies outside the spheres of the atoms that count as magnetic, so these energies aren't couplings between those atoms' spins. One rougher run, whose opposed spins are slight within the atomic spheres, ended 1.1 meV per magnetic atom below parallel spins, and isn't counted among the other states. So parallel spins may lead by less or not at all. The atoms that count as magnetic here are 2/3 of the Ba and 1/7 of the Sr."]}}